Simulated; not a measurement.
{"formula": "Tl2OsBr6", "space_group": "I4/mmm", "property": "band gap and magnetic moments under pressure", "method": {"name": "r²SCAN+rVV10, from cells of slightly less and more volume with the shape and atoms relaxed, at 0 K", "program": "dft", "known_error": "In our tests of r²SCAN on nine mostly stiff crystals without moments, the gap's dE/d ln V was on average 1.0 eV from the measured one and its dE/dP 7 meV per GPa, though a soft crystal's error per GPa can be many times that, and those tests say nothing of a magnet's slopes."}, "notes": ["The remaining notes are on the crystal's structure and ground state.", "Without a U, the gap in r²SCAN+rVV10 of a compound with moments on an open d shell can be several times too narrow.", "With spin–orbit coupling a gap in r²SCAN+rVV10 is usually too narrow, so it needn't be nearer the real one than the gap without.", "The magnetic orders were compared without spin–orbit coupling, which is strong on Os, and can change which is lowest.", "r²SCAN+rVV10 can choose the wrong magnetic order, or give one to a crystal that really has none."], "caution": "Some of these results are doubtful; see the notes after them.", "values": {"gap_slope_with_pressure_meV_per_GPa": -48.5, "gap_slope_with_log_volume_eV": 1.15, "least_direct_gap_slope_with_log_volume_eV": 0.72, "log_moment_slope_with_log_volume": 0.33, "hydrostatic_bulk_modulus_GPa": 23.7}, "structure": {"cell": {"a": 7.388, "c": 9.66}, "sites": [["Tl", "4d", 0, 0.5, 0.25], ["Os", "2a", 0, 0, 0], ["Br", "4e", 0, 0, 0.2535], ["Br", "8h", 0.239, 0.239, 0]], "relaxed_in": "r²SCAN+rVV10", "starting_structure": "a calculated one, made by putting other elements into a structure from the Materials Project or the Crystallography Open Database and relaxing it with the learned potential PET-OMat"}, "ground_state": {"method": "r²SCAN+rVV10", "program": "dft", "energy_above_hull_meV_per_atom": 0, "band_gap_eV": 0.24, "band_gap_with_spin_orbit_eV": 0.0, "magnetic_order": "antiferromagnetic", "kind_of_order_is_decided_in_this_method": false}, "notes_on_the_results": {"notes": ["With 1% less and more volume (steps of 0.01 in ln V), and the shape and atoms relaxed, in the same magnetic order, the pressure changes by +0.24 and −0.23 GPa, which is a bulk modulus of 23.7 GPa. Each 1% of volume changes a by 0.35% and c by 0.31%.", "The r²SCAN+rVV10 gap changes by −12 meV when squeezed and by +11 meV when stretched, so dE/d ln V is 1.15 eV and dE/dP is −48.5 meV per GPa.", "The least direct gap changes by −7 meV when squeezed and by +7 meV when stretched, so its dE/d ln V is 0.72 eV and its dE/dP is −30.3 meV per GPa.", "The integral of the spin density's size, which is 0.23 μB per atom, changes by −0.33% when squeezed and by +0.32% when stretched, so d ln m/d ln V is 0.33.", "Its elastic constants didn't settle whether the structure is mechanically stable, and these results are for it with its symmetry kept.", "A slope of under 1 eV in the volume is within the method's error, so even its sign is unsure.", "Spin–orbit coupling closes the gap in r²SCAN+rVV10, so these values, which leave it out, may be far off.", "The remaining notes are on the crystal's structure and ground state.", "The crystal's relaxation began in space group Fm-3m with 9 atoms in the primitive cell, and didn't keep that symmetry.", "The magnetic order is undecided, since the states that were compared may fill their orbitals differently.", "Against the structure on which the magnetic orders were first compared, the lowest one's relaxation strains the crystal by up to 4.9% and shifts atoms by up to 0.10 Å."]}, "run_times": {"this_property": ["r²SCAN+rVV10 relaxation in a fixed cell, 7 runs (18 atoms, 72 k-points, spin-polarised): from 7 s (1 step) to 23 s (3 steps) on 16 vCPUs, summing to 1.7 min.", "r²SCAN+rVV10 single point with band energies, 3 runs (18 atoms, 72 k-points, bands at 47 k-points, spin-polarised): 10 to 23 s each on 16 vCPUs, summing to 45 s.", "Together these used 39 vCPU-minutes."]}}